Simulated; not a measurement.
{"formula": "Sr3CaRh", "space_group": "C2/m", "property": "optical response and colour of a metal", "method": {"name": "r²SCAN", "program": "dft", "known_error": "In our tests on 21 metals, its reflectance near 633 nm missed the measured one by 4 percentage points in the median, but by 19 to 28 in copper, TiN and AuAl₂, and in an earlier test by 38 in VN."}, "notes": ["The spectrum is that of independent particles, without local fields or spin–orbit coupling. The free electrons' damping isn't calculated, but taken as 0.1 eV. The transitions between bands are smeared by 0.1 eV, and their lifetimes, which would smooth peaks and dips, are left out.", "A reflectance is a flat surface's at normal incidence, and the colour is that of its mirror reflection in daylight. They and ε are means over polarisations. The film is free-standing and has that mean ε, and the sunlight is AM1.5G. The sphere is far smaller than the wavelength, and a value for a range is a mean over photon energy. The dip is the lowest clear local minimum from 390 to 750 nm, and its place is only rough.", "The lowest plasmon is taken as the first energy at which ε₁ rises through zero with an ε₂ under 2, or under 5 if that zero is sharp. The strongest peak of energy loss can lie far higher."], "values": {"unscreened_plasma_energy_of_free_electrons_eV": 2.42, "least_unscreened_plasma_energy_over_polarisations_eV": 2.33, "polarisation_of_plasmon_and_onset": "in the direction in which the crystal conducts best", "lowest_plasmon_eV": 5.58, "interband_onset_eV": null, "reflectance_percent": {"450 nm": 49, "550 nm": 47, "633 nm": 54, "650 nm": 55}, "permittivity_at_633_nm": {"ε1": -4.3, "ε2": 7.6}, "dip_in_reflectance": {"wavelength_nm": 520, "reflectance_percent": 45}, "interband_ε2": {"0.5 eV": 54, "0.75 eV": 45, "1 eV": 31, "1.25 eV": 17, "1.5 eV": 12, "2 eV": 7.3, "3 eV": 4.9, "5 eV": 1.7}, "plasmonic_quality_−ε1/ε2_at_633_nm": 0.57, "colour_CIELAB": {"L*": 75, "a*": 5, "b*": -1, "C*": 6}, "sunlight_absorbed_by_an_opaque_piece_percent": 41, "daylight_through_a_10_nm_film_percent": 49, "width_of_hyperbolic_range_eV": 0.0, "absorption_of_a_small_sphere_in_water_um2_per_um3": {"400 to 700 nm": 40, "700 to 1350 nm": 8.6}, "mean_interband_ε2_from_800_to_2500_nm": 31}, "structure": {"cell": {"a": 12.841, "b": 9.652, "c": 8.882, "beta": 133.3}, "sites": [["Sr", "4i", 0.0506, 0, 0.3544], ["Sr", "8j", 0.2468, 0.2986, 0.7989], ["Ca", "4i", 0.455, 0, 0.7723], ["Rh", "4i", 0.2553, 0, 0.8678]], "relaxed_in": "r²SCAN", "starting_structure": "a calculated one from the Alexandria database"}, "ground_state": {"method": "r²SCAN", "program": "dft", "energy_above_hull_meV_per_atom": 28, "magnetic_order": "none"}, "notes_on_the_results": {"notes": ["The free electrons' plasma energy is 2.42 eV (2.6 at 28° from c, 2.3 at 15° from a and 2.3 along b). The plasmon is given for light polarised in the direction in which the crystal conducts best. With the transitions between bands, the lowest plasmon lies at 5.58 eV, where that polarisation's ε₁ rises through zero and ε₂, with the free electrons' part, is 1.7.", "For light polarised in the direction in which the crystal conducts best, the ε₂ of the transitions between bands is already over 1 at 0.3 eV, the lowest energy that is looked at, so no onset is given. A clear window, in which it stays under 1 just above the plasmon, is looked for only where the plasmon lies under 5 eV.", "At 633 nm, depending on the polarisation, the reflectance runs from 50 to 58%, a contrast of 8 points.", "Between 0.5 and 5 eV, a small sphere of it in water absorbs with its most prominent peak at 3.88 eV, where its cross-section for each volume is 113 μm² per μm³ and ε is −2.1 + 2.4i for the polarisation that absorbs most. The sphere's plasmon needs ε₁ near −3.5 and a small ε₂.", "From 6.14 eV to 7.05 eV, ε₁ is negative for one polarisation and positive for another, and that is the widest of several such stretches. But to count as hyperbolic it has to be larger in size than ε₂ in both, and no such range is 0.05 eV wide. Within that stretch it comes nearest at 6.84 eV, where ε is −0.23 + 1.7i nearly perpendicular to the bc plane and 0.23 + 1.7i at 9° from c."]}, "run_times": {"this_property": ["r²SCAN single point with independent-particle optics (10 atoms, 180 k-points, 213 bands, k·p interpolation between the k-points): 72 s on 16 vCPUs (AMD EPYC)."]}}